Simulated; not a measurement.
{"property": "core-level binding energies and their shifts (XPS)", "surface": "dried amorphous SiO₂, with strained, exposed Si and 1.4 free OH per nm²", "species": "AlCl3 (aluminium trichloride), after a reaction on the surface. It is split into AlCl2 (bonded to the surface's O) and Cl (bonded to the surface's Si). Within the adsorbate 1 Al–Cl bond opened. Within the slab 1 Si–O bond opened.", "series": ["Core levels of the products of the adsorption of the methylaluminium chlorides on dried amorphous SiO₂, with strained, exposed Si and 1.4 free OH per nm², changing the number of Cl", "Core levels of the products of the adsorption of compounds of Al on dried amorphous SiO₂, with strained, exposed Si and 1.4 free OH per nm², changing the ligands", "Core levels of the products of the adsorption of AlCl3 on amorphous SiO₂, changing how the surface is ended"], "slab": "The slab was cut from a glass that the learned potential PET-MAD-S 1.6 quenched from the melt, and that r²SCAN+rVV10 relaxed to zero stress. Its lower part is held, and the cut bonds there are capped with H or OH. That potential chose which silanols to condense, and annealed the top, and r²SCAN+rVV10 then chose among several forms. Here its cell has 58 O, 29 Si, 8 H, Al and 3 Cl in all, on 1.45 nm², which makes 0.69 of the added species per nm². This is one patch of 1.5 nm² of one glass, whose sites differ from each other and from other patches'. It has strained small rings, and hollows about 5 Å deep. Its two silanols are a vicinal pair, with no hydrogen bond. One top Si is strongly flattened, and may be unusually reactive. The clean face is metastable, as a rearranged form of a slab of 95 atoms lies about 2.4 eV lower in r²SCAN+rVV10.", "definition": "A binding energy is the energy that takes one electron out of that atom's core shell, with the other electrons relaxed and the nuclei held, as in the main line of an X-ray photoelectron spectrum (XPS). It counts from the clean face's vacuum level, with the substrate's own lines held where they are on the clean face, as spectra are aligned in practice. A measured spectrum counts from the sample's Fermi level, and so lies several eV lower, so it's the distances between the lines here, the substrate's included, that compare with one. A shift is this line less the other, so that a positive one is a higher binding energy. Its initial-state part is the change in the depth of the shell's Kohn–Sham level without a hole, and its final-state part is the rest, which is negative where the hole is better screened. Satellites, multiplets and vibrations are left out.", "method": "Plane-wave PAW DFT in VASP 6.6.1, in r²SCAN, HSE06 and PBEsol, all on that one structure, with a cutoff of 450 eV, real-space projectors, Gaussian smearing of 0.05 eV, the Γ point, and the Coulomb kernel cut off across the vacuum. The PAW files are O, Si_GW, H, Al_GW and Cl_GW. Each energy is the difference of two self-consistent total energies, with and without the hole (ΔSCF). The hole is spherical and has no spin, and the rest of the core is frozen. The runs have no spin. The electron leaves the slab. Our own classical correction turns the thin slab, with a hole in every cell, into a thick solid with one hole. It treats the hole as a charge in a layered dielectric (after Komsa and Pasquarello, Phys. Rev. Lett. 110, 095505, 2013), whose permittivity is the slab's own answer to a field in r²SCAN. With a hole the bands' fillings are held, with few or no empty bands, so VASP's warnings of too few bands and of their order are expected. The energy is minimised until a step gains under 3 meV, or for at most 16 steps (twice, if those still gain over 30), in PBEsol from the ground state's orbitals, and then in each other functional from the last one's. That aims at the state which grows out of the ground state, though where the hole pulls an empty level down, electrons can drift into it. Charges are Bader's, from critic2, and count the hole's own. They're only a rough guide to a shift, since a hole makes its atom's basin swell, and the border between two atoms of one element moves easily. So a species' gain of Bader electrons overstates what the hole draws from the slab, most of all where its atom is bonded to the surface. A bond here is a distance within about 0.4 Å of the sum of two covalent radii.", "scale": "The calculation gives only differences, so each functional is made to match one measured line of each element, which no shift depends on: Al 2p3/2 at 72.7 eV from the Fermi level in aluminium (as given by Preobrajenski et al., 2021), with HSE06 made to match r²SCAN on AlCl3 gas instead; Cl 2p3/2 at 207.39 eV in HCl gas (as given by Beach, 1985); O 1s at 539.9 eV in H2O gas (as given by Ozaki et al., 2016); Si 2p3/2 at 107.1 eV in SiH4 gas (our estimate from the 107.3 eV that Ozaki et al., 2016 give for Si 2p, which we take for the doublet's centre). ", "known_errors": "Our lab check was on OH, water and small molecules on oxides, half of them on TiO₂. r²SCAN missed 14 measured shifts between two lines of one element in one sample by 0.30 eV on average, or 11% of their mean size (HSE06 by 0.31 eV and PBEsol by 0.29 eV), and by 1.1 at most, and had the right sign in 14 of the 14 of 0.2 eV or more. It missed 4 distances between lines of unlike elements by 0.34 eV on average, or 0.16% (HSE06 by 0.26 eV and PBEsol by 0.53 eV), and by 0.5 at most. That met our own marks. It had no case like this one, with such a species on this sort of substrate, so these values' errors may be larger. The scale of Al is set in a metallic crystal, and carries over to other materials less well. On such scales r²SCAN's binding energies of gases were off from measurements by -0.1 to +0.1 eV for Sn, -1.2 to -0.3 eV for Ti, -1.1 to -0.3 eV for Cr, +0.3 to +0.4 eV for Fe and +0.2 to +0.9 eV for Co (at most 0.3%), and no other element was tested. A distance between such a line and another element's has that error too, and shifts between like compounds should be surer. On the molecules by which we chose the PAW files, r²SCAN's shifts differed on average from those of all-electron PySCF, whose whole core relaxes, by 0.15 eV for Al (6%; 6 molecules; 0.09 eV in the final-state part alone), 0.09 eV for Cl (3%; 7 molecules; 0.03 eV in the final-state part alone), 0.03 eV for O (2%; 8 molecules; 0.05 eV in the final-state part alone) and 0.18 eV for Si (7%; 6 molecules; 0.11 eV in the final-state part alone). In tests on a few insulators and semiconductors, a line moved by 0.03 eV on average and 0.16 at most with the holes twice as far apart, at the same coverage (21 holes, in PBEsol); by 0.03 eV on average and 0.10 at most with a thicker slab (9 holes, in PBEsol); by 0.01 eV on average and 0.08 at most with a finer k-mesh (15 holes, in PBEsol); by 0.03 eV on average and 0.13 at most with a cutoff of 600 eV and exact projectors (9 holes, in r²SCAN). Between our thin slabs of one compound, the distance of the substrate's own lines from each other varies by up to about 0.4 eV (0.7 in SrTiO₃). No shift of a surface species from a free molecule was checked against measurements, and such a one also has the error of the face's vacuum level. The lines are for this coverage, and include the field of the species in the other cells. In three PBEsol tests outside metals, a quarter of the coverage moved a line by 0.14 to 0.37 eV, or 14 to 27% of the species' change to the vacuum level. A line also depends on its structure: bonds 0.02 Å shorter moved one molecule's Hf 4f by 0.22 eV.", "substrate": {"about": "Its own lines are of a hole on one atom near the clean slab's middle, which is only 5 Å under its outermost atoms, moved by their initial-state shifts to the mean of that element's atoms there.", "binding_energy_eV": {"Si 2p3/2": {"r²SCAN": 108.81, "HSE06": 108.85, "PBEsol": 108.57}, "O 1s": {"r²SCAN": 538.17, "HSE06": 538.16, "PBEsol": 538.18}}, "standard_deviation_of_those_atoms'_levels_in_r²SCAN_eV": {"Si": 0.18, "O": 0.16}, "electronic_permittivity_in_the_slab's_middle_in_r²SCAN": 2.3, "change_of_the_vacuum_level_from_the_clean_face's_in_r²SCAN_eV": 0.28}, "lines": [{"line": "Al 2p3/2", "atom": "Al1", "which_is": "Al in AlCl2, bonded to 2 Cl, and to 2 O of the surface", "atoms_like_it_with_itself": 1, "bond_lengths_ang": {"Cl": [2.11, 2.12], "surface O": [1.73, 1.93]}, "height_over_the_clean_face's_outermost_heavy_atom_ang": -0.2, "binding_energy_eV": {"r²SCAN": 80.83, "HSE06": 80.81, "PBEsol": 80.58}, "shifts": [{"from": "free AlCl3's Al bonded to 3 Cl", "eV": {"r²SCAN": -1.81, "HSE06": -1.83, "PBEsol": -1.83}, "initial-state_part_in_r²SCAN_eV": -1.05, "final-state_part_in_r²SCAN_eV": -0.76}], "in_r²SCAN": {"bader_charge_without_and_with_the_hole_e": [2.44, 2.75], "species'_gain_of_bader_electrons_with_the_hole": 0.27, "correction_for_the_hole's_images_already_included_eV": 2.3}}, {"line": "Cl 2p3/2", "atom": "Cl2", "which_is": "Cl, bonded to Si of the surface", "atoms_like_it_with_itself": 1, "bond_lengths_ang": {"surface Si": [2.02]}, "height_over_the_clean_face's_outermost_heavy_atom_ang": 0.5, "binding_energy_eV": {"r²SCAN": 205.76, "HSE06": 205.78, "PBEsol": 205.75}, "shifts": [{"from": "free AlCl3's Cl bonded to Al", "eV": {"r²SCAN": -0.67, "HSE06": -0.65, "PBEsol": -0.69}, "initial-state_part_in_r²SCAN_eV": 0.13, "final-state_part_in_r²SCAN_eV": -0.8}], "in_r²SCAN": {"bader_charge_without_and_with_the_hole_e": [-0.75, 0.03], "species'_gain_of_bader_electrons_with_the_hole": 0.2, "correction_for_the_hole's_images_already_included_eV": 2.3}}, {"line": "Cl 2p3/2", "atom": "Cl3", "which_is": "Cl in AlCl2, bonded to Al", "atoms_like_it_with_itself": 1, "bond_lengths_ang": {"Al": [2.11]}, "height_over_the_clean_face's_outermost_heavy_atom_ang": 1.1, "binding_energy_eV": {"r²SCAN": 204.62, "HSE06": 204.62, "PBEsol": 204.64}, "shifts": [{"from": "free AlCl3's Cl bonded to Al", "eV": {"r²SCAN": -1.81, "HSE06": -1.8, "PBEsol": -1.8}, "initial-state_part_in_r²SCAN_eV": -1.02, "final-state_part_in_r²SCAN_eV": -0.79}], "in_r²SCAN": {"bader_charge_without_and_with_the_hole_e": [-0.8, 0.03], "species'_gain_of_bader_electrons_with_the_hole": 0.14, "correction_for_the_hole's_images_already_included_eV": 2.39}}, {"line": "Cl 2p3/2", "atom": "Cl4", "which_is": "Cl in AlCl2, bonded to Al", "atoms_like_it_with_itself": 1, "bond_lengths_ang": {"Al": [2.12]}, "hydrogen_bonds": ["accepted from O, 2.21 Å from the H"], "height_over_the_clean_face's_outermost_heavy_atom_ang": 0.8, "binding_energy_eV": {"r²SCAN": 205.13, "HSE06": 205.12, "PBEsol": 205.14}, "shifts": [{"from": "free AlCl3's Cl bonded to Al", "eV": {"r²SCAN": -1.3, "HSE06": -1.31, "PBEsol": -1.31}, "initial-state_part_in_r²SCAN_eV": -0.51, "final-state_part_in_r²SCAN_eV": -0.79}], "in_r²SCAN": {"bader_charge_without_and_with_the_hole_e": [-0.79, 0.03], "species'_gain_of_bader_electrons_with_the_hole": 0.13, "correction_for_the_hole's_images_already_included_eV": 2.37}}, {"line": "O 1s", "atom": "O5", "which_is": "surface O bonded to Si, and to Al of the species", "atoms_like_it_with_itself": 1, "bond_lengths_ang": {"Si": [1.6], "species Al": [1.73]}, "height_over_the_clean_face's_outermost_heavy_atom_ang": -1.7, "binding_energy_eV": {"r²SCAN": 537.07, "HSE06": 537.03, "PBEsol": 537.08}, "shifts": [{"from": "the substrate's own line", "eV": {"r²SCAN": -1.1, "HSE06": -1.13, "PBEsol": -1.1}, "initial-state_part_in_r²SCAN_eV": -0.82, "final-state_part_in_r²SCAN_eV": -0.28}], "in_r²SCAN": {"bader_charge_without_and_with_the_hole_e": [-1.62, -0.9], "correction_for_the_hole's_images_already_included_eV": 2.17}}, {"line": "Si 2p3/2", "atom": "Si6", "which_is": "surface Si bonded to 3 O, and to Cl of the species", "atoms_like_it_with_itself": 1, "bond_lengths_ang": {"O": [1.62, 1.63, 1.65], "species Cl": [2.02]}, "height_over_the_clean_face's_outermost_heavy_atom_ang": -1.2, "binding_energy_eV": {"r²SCAN": 109.06, "HSE06": 109.13, "PBEsol": 108.82}, "shifts": [{"from": "the substrate's own line", "eV": {"r²SCAN": 0.25, "HSE06": 0.28, "PBEsol": 0.25}, "initial-state_part_in_r²SCAN_eV": 0.39, "final-state_part_in_r²SCAN_eV": -0.14}], "in_r²SCAN": {"bader_charge_without_and_with_the_hole_e": [3.16, 3.21], "correction_for_the_hole's_images_already_included_eV": 2.2}}, {"line": "O 1s", "atom": "O7", "which_is": "surface O bonded to 2 Si, and to Al of the species", "atoms_like_it_with_itself": 1, "bond_lengths_ang": {"Si": [1.76, 1.78], "species Al": [1.93]}, "height_over_the_clean_face's_outermost_heavy_atom_ang": -0.8, "binding_energy_eV": {"r²SCAN": 539.21, "HSE06": 539.21, "PBEsol": 539.15}, "shifts": [{"from": "the substrate's own line", "eV": {"r²SCAN": 1.04, "HSE06": 1.05, "PBEsol": 0.97}, "initial-state_part_in_r²SCAN_eV": 1.41, "final-state_part_in_r²SCAN_eV": -0.37}], "in_r²SCAN": {"bader_charge_without_and_with_the_hole_e": [-1.65, -0.97], "correction_for_the_hole's_images_already_included_eV": 2.23}}], "agreement_of_the_functionals": {"shifts_whose_sign_they_agree_on": 7, "shifts_whose_sign_they_disagree_on": 0, "their_mean_span": "0.03 eV, or 3% of the shifts' mean size"}, "clean_face's_top_atoms'_binding_energies_in_r²SCAN_eV": ["O bonded to H and Si, 0.3 Å deep: 538.64", "Si bonded to 4 O, 1.1 Å deep: 109.34", "O bonded to 2 Si, 1.6 Å deep: 537.91"], "structure": {"about": "In Å, with z along the outward normal. The atoms with lines are numbered, and the rest of the species and the slab's nearest atoms follow.", "cell_ang": [[12.048, 0.0, 0.0], [-0.184, 12.041, 0.0], [0.0, 0.0, 21.0]], "atoms": ["Al1 0.00 0.00 0.00", "Cl2 -1.09 2.85 0.64", "Cl3 1.47 0.77 1.30", "Cl4 -1.74 -0.65 1.01", "O5 -0.21 0.73 -1.55", "Si6 -2.13 3.33 -1.02", "O7 0.90 -1.59 -0.61", "Si 0.61 0.72 -2.92", "O -2.72 4.81 -0.79", "O -1.07 3.58 -2.24", "O -3.43 2.32 -1.12", "Si 0.19 -3.19 -0.82", "Si 2.40 -1.16 -1.47", "H -3.35 -1.79 0.02", "O 1.02 -4.01 0.30", "O 1.79 -0.43 -2.78", "O 2.99 -2.64 -1.78", "O 0.65 -3.55 -2.34", "O -0.33 0.36 -4.20", "O 1.36 2.13 -3.22", "Si -4.16 5.44 -1.18", "O -3.31 3.46 -3.74", "O -1.39 -3.48 -0.64", "O 3.54 -0.17 -0.86", "Si -5.05 2.58 -1.41", "Si -0.87 4.46 -3.61", "O -3.84 -2.56 -0.29", "O -5.23 4.17 -0.95", "Si 2.20 -3.61 -2.86", "O -2.86 0.87 -3.61", "Si -1.85 -0.09 -4.46"]}, "run_times": ["the ground state of a slab in VASP, in PBEsol and then r²SCAN and then HSE06, with its answer to a field (99 atoms): 738 s on 16 vCPUs (Intel Xeon).", "a core hole of a slab in VASP, in PBEsol and then r²SCAN and then HSE06, 7 runs (99 atoms): 386 to 738 s each on 16 vCPUs (AMD EPYC, Intel Xeon)."]}